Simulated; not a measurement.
{"formula": "WPd2Cu", "space_group": "P4/mmm", "property": "orbital make-up of the electronic states", "method": {"name": "r²SCAN, with Löwdin's projections of the states", "program": "our DFT code", "known_error": "In our tests on 61 crystals, our DFT code and VASP agreed within 0.05 eV on a centre and 1 point on a share nine times in ten, but another choice of orbitals often changes a share by 10 to 60% of itself, and typically moves a centre by 0.1 eV, or by 0.3 for an early metal's d and 0.7 for a metal's p."}, "notes": ["Our DFT code projects the states on free atoms' orbitals, made orthogonal by Löwdin's method, and our own script averages over energy, so counts and shares are approximate.", "A shell's centre is the mean energy of the middle 80% of its filled states, over all its element's atoms, and its marks are the means around their 10% and 90% points. Its count includes its share of the bonds, so a formally empty shell has one too.", "Energies are from the Fermi level, and states are counted down to −12 eV, or −17 for W 5d. A shell may have gaps between its marks, so its centre is a mean and needn't be a level. Weight in a distant band can pull a mark far out, and the centre too.", "Densities of states are of both spins, and are converged to about 5%, except beside narrow peaks and in dips. Those at the Fermi level are averaged over about 0.1 eV, so beside a steep edge they take in its tail.", "The rest of the states lies in shells that aren't named, such as most elements' outer s, or in no orbital, as between the atoms. Most metals' empty p shells aren't projected on, so their neighbours' counts and shares take in part of that weight.", "These states are calculated without spin–orbit coupling, which would split W 5d."], "structure": {"cell": {"a": 2.751, "c": 7.476}, "sites": [["W", "1a", 0, 0, 0], ["Pd", "2h", 0.5, 0.5, 0.2601], ["Cu", "1b", 0, 0, 0.5]], "relaxed_in": "r²SCAN", "starting_structure": "a calculated one from the Alexandria database"}, "values": {"filled_shells": {"W 5d": {"electrons_per_atom": 4.9, "centre_eV": -2.93, "lower_mark_eV": -5.6, "upper_mark_eV": -0.5}, "Pd 4d": {"electrons_per_atom": 9.2, "centre_eV": -3.55, "lower_mark_eV": -5.4, "upper_mark_eV": -1.3}, "Cu 3d": {"electrons_per_atom": 9.8, "centre_eV": -2.24, "lower_mark_eV": -4.0, "upper_mark_eV": -1.2}}, "states_at_the_fermi_level_per_eV_per_atom": 0.46, "mean_states_per_eV_per_atom_in_ranges_from_the_fermi_level": {"−1.5 to 0 eV": 1.05, "−0.3 to 0 eV": 0.55, "0 to 0.3 eV": 0.42, "0 to 1.5 eV": 0.45}, "shares_at_the_fermi_level_percent": {"W 5d": 46, "Pd 4d": 30, "Cu 3d": 7, "the rest": 18}, "states_at_the_fermi_level_per_eV_per_atom_of_its_element": {"W 5d": 0.85, "Pd 4d": 0.27, "Cu 3d": 0.13}}, "ground_state": {"method": "r²SCAN", "program": "our DFT code", "energy_above_hull_meV_per_atom": 60, "magnetic_order": "none"}, "notes_on_the_results": {"notes": ["Within 1.5 eV of the Fermi level the density of states, per eV and atom and averaged over about 0.1 eV, is highest (1.93) at the lower end of that range. Within 1.5 eV of the Fermi level it is lowest (0.29) at +1.35 eV."]}, "run_times": {"this_property": ["Our DFT code, r²SCAN single point with density of states (4 atoms, 845 k-points, 5,184-point k-mesh for the density of states): 22 s on 4 vCPUs (AMD EPYC)."]}}